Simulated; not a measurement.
{"formula": "Sc2Pt2CuZn", "space_group": "Ibam", "property": "orbital make-up of the electronic states", "method": {"name": "r²SCAN, with Löwdin's projections of the states", "program": "our DFT code", "known_error": "In our tests on 61 crystals, our DFT code and VASP agreed within 0.05 eV on a centre and 1 point on a share nine times in ten, but another choice of orbitals often changes a share by 10 to 60% of itself, and typically moves a centre by 0.1 eV, or by 0.3 for an early metal's d and 0.7 for a metal's p."}, "notes": ["Our DFT code projects the states on free atoms' orbitals, made orthogonal by Löwdin's method, and our own script averages over energy, so counts and shares are approximate.", "A shell's centre is the mean energy of the middle 80% of its filled states, over all its element's atoms, and its marks are the means around their 10% and 90% points. Its count includes its share of the bonds, so a formally empty shell has one too.", "In our tests against measurement (in arXiv:1505.05245 and arXiv:2007.11150), r²SCAN put the d states of Zn and Cd 1.6 to 3.2 eV too high.", "Energies are from the Fermi level, and states are counted down to −12 eV, or −17 for Sc 3d and Zn 3d. A shell may have gaps between its marks, so its centre is a mean and needn't be a level. Weight in a distant band can pull a mark far out, and the centre too.", "Densities of states are of both spins, and are converged to about 5%, except beside narrow peaks and in dips. Those at the Fermi level are averaged over about 0.1 eV, so beside a steep edge they take in its tail.", "The d shell of Sc is wide enough to take in part of the neighbours' states, so its weight in the filled states and at the Fermi level can be too high.", "These states are calculated without spin–orbit coupling, which would split Pt 5d."], "caution": "Some of these results are doubtful; see the notes after them.", "structure": {"cell": {"a": 5.395, "b": 13.92, "c": 5.427}, "sites": [["Sc", "8j", 0.2435, 0.1751, 0], ["Pt", "8j", 0.2461, 0.371, 0], ["Cu", "4a", 0, 0, 0.25], ["Zn", "4b", 0.5, 0, 0.25]], "relaxed_in": "r²SCAN", "starting_structure": "a calculated one from the Alexandria database"}, "values": {"filled_shells": {"Sc 3d": {"electrons_per_atom": 1.8, "centre_eV": -2.59, "lower_mark_eV": -5.0, "upper_mark_eV": -0.3}, "Pt 5d": {"electrons_per_atom": 9.1, "centre_eV": -3.82, "lower_mark_eV": -5.0, "upper_mark_eV": -2.3}, "Cu 3d": {"electrons_per_atom": 9.8, "centre_eV": -2.91, "lower_mark_eV": -4.5, "upper_mark_eV": -2.0}, "Zn 3d": {"electrons_per_atom": 10.0, "centre_eV": -7.66, "lower_mark_eV": -7.9, "upper_mark_eV": -6.9}}, "states_at_the_fermi_level_per_eV_per_atom": 0.51, "mean_states_per_eV_per_atom_in_ranges_from_the_fermi_level": {"−1.5 to 0 eV": 0.38, "−0.3 to 0 eV": 0.49, "0 to 0.3 eV": 0.54, "0 to 1.5 eV": 0.64}, "shares_at_the_fermi_level_percent": {"Sc 3d": 46, "Pt 5d": 10, "Cu 3d": 3, "the rest": 41}, "states_at_the_fermi_level_per_eV_per_atom_of_its_element": {"Sc 3d": 0.69, "Pt 5d": 0.15, "Cu 3d": 0.097, "Zn 3d": 0.009}}, "ground_state": {"method": "r²SCAN", "program": "our DFT code", "energy_above_hull_meV_per_atom": 56, "magnetic_order": "none"}, "notes_on_the_results": {"notes": ["Within 1.5 eV of the Fermi level the density of states, per eV and atom and averaged over about 0.1 eV, is highest (0.88) at the upper end of that range. Within 1.5 eV of the Fermi level it is lowest (0.24) at −0.65 eV.", "The rest of the states lies in shells that aren't named, such as most elements' outer s, or in no orbital, as between the atoms. At the Fermi level it is so large that the named shells are a poor description. Most metals' empty p shells aren't projected on, so their neighbours' counts and shares take in part of that weight."]}, "run_times": {"this_property": ["Our DFT code, r²SCAN single point with density of states (12 atoms, 7×7×7 k-mesh, 13×13×13 k-mesh for the density of states): 52 s on 16 vCPUs (AMD EPYC)."]}}